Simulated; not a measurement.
{"formula": "SrCaFeNbO6", "space_group": "F-43m", "property": "band gap and magnetic moments under pressure", "method": {"name": "r²SCAN+U (U = 2.5 eV on Fe), from cells of slightly less and more volume with the shape and atoms relaxed, at 0 K", "program": "dft", "known_error": "In our tests of r²SCAN on nine mostly stiff crystals without moments, the gap's dE/d ln V was on average 1.0 eV from the measured one and its dE/dP 7 meV per GPa, though a soft crystal's error per GPa can be many times that, and those tests say nothing of a magnet's slopes."}, "notes": ["The remaining notes are on the crystal's structure and ground state.", "In our tests on oxides, the gap in r²SCAN with a U missed measured ones by 0.5 eV on average, and was about as often too wide as too narrow.", "r²SCAN+U can choose the wrong magnetic order, or give one to a crystal that really has none."], "caution": "Some of these results are doubtful; see the notes after them.", "structure": {"cell": {"a": 7.909}, "sites": [["Sr", "4a", 0, 0, 0], ["Ca", "4b", 0.5, 0.5, 0.5], ["Fe", "4c", 0.25, 0.25, 0.25], ["Nb", "4d", 0.75, 0.75, 0.75], ["O", "24g", 0.5013, 0.25, 0.25]], "relaxed_in": "r²SCAN+U (U = 2.5 eV on Fe)", "starting_structure": "a calculated one from the Materials Project"}, "values": {"gap_slope_with_pressure_meV_per_GPa": null, "gap_slope_with_log_volume_eV": null, "least_direct_gap_slope_with_log_volume_eV": null, "log_moment_slope_with_log_volume": null, "hydrostatic_bulk_modulus_GPa": null}, "ground_state": {"method": "r²SCAN+U", "program": "dft", "energy_above_hull_meV_per_atom": 59, "band_gap_eV": 2.59, "magnetic_order": "antiferromagnetic"}, "notes_on_the_results": {"notes": ["Under pressure the cell's shape doesn't follow smoothly, so the numbers that follow may be far off, and don't count as results. With 2% less and more volume (steps of 0.02 in ln V), and the shape and atoms relaxed, in the same magnetic order, the pressure changes by +3.46 and −2.88 GPa, which is a bulk modulus of 159 GPa. The r²SCAN+U gap changes by −31 meV when squeezed and by +45 meV when stretched. Those make no single slope. The squeezed side alone gives a dE/d ln V of 1.53 eV and the stretched side 2.27, and neither counts as a result. The least direct gap changes by −27 meV when squeezed and by +60 meV when stretched. Those make no single slope. The squeezed side alone gives a dE/d ln V of 1.33 eV and the stretched side 2.98, and neither counts as a result. The integral of the spin density's size, which is 0.49 μB per atom, changes by −0.10% when squeezed and by +0.28% when stretched, so d ln m/d ln V is 0.10.", "A small strain leads to a lower energy, so the structure may be unstable, and these results are for it with its symmetry kept."]}, "run_times": {"this_property": ["r²SCAN+U relaxation in a fixed cell, 7 runs (20 atoms, 196 k-points, spin-polarised): from 35 s (3 steps) to 73 s (7 steps) on 16 vCPUs (AMD EPYC), summing to 6.4 min.", "r²SCAN+U single point with band energies, 3 runs (20 atoms, 196 k-points, bands at 26 k-points, spin-polarised): 19 s each on 16 vCPUs (AMD EPYC), summing to 57 s.", "Together these used 2.0 vCPU-hours."]}}